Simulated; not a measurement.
{"formula": "U2VS6", "space_group": "P2_1/c", "property": "electric field gradients and quadrupole couplings", "method": {"name": "r²SCAN", "program": "dft", "known_error": "In our tests on 74 crystals, none a known magnet or with a U, 83 quadrupole couplings lay typically 10% from the measured ones, but small ones can be far off, and in four salts with nearly degenerate d orbitals Fe's Mössbauer splittings were mostly 1.6 to 3 times too large."}, "notes": ["The gradients are for atoms at rest. Vzz is the tensor's principal value of largest size. A coupling is the size of eQVzz/h, for the isotope's tabulated quadrupole moment Q (Stone, IAEA, INDC(NDS)-0833, 2021). A site's number counts its element's sites in the structure's order.", "Spin–orbit coupling is left out, which can move the gradients at and beside U. In our tests it moved some heavy elements' by next to nothing, and Bi's in Bi₂Se₃ by over half.", "The gradients are those of the magnetic state, whose order, uneven filling of the orbitals or slight distortion can give a site a gradient or an asymmetry that the structure's symmetry forbids. Where it makes a site's atoms differ, the largest is given. An NQR line leaves out the hyperfine field of that order, which would split it.", "The remaining notes are on the crystal's structure and ground state.", "A partly filled 5f shell has several states in r²SCAN, and a calculation can end in one that is up to 0.1 eV per atom above the lowest, with another gap and another ranking of the magnetic orders.", "The ground state's moments on uranium are the spins alone, without the orbital moments that spin–orbit coupling brings. The real moments on uranium, and their order, may be quite different, or they may vanish.", "r²SCAN puts the filled 5f levels of uranium too high and the empty ones too low, which can close a gap, and then makes its magnetic order unreliable.", "Without a U, r²SCAN can turn an insulating sulfide or selenide with moments into a metal, as r²SCAN did GaV₄S₈ in our tests, though most such metals had no gap in HSE06 either.", "r²SCAN can give a metal moments that are too large, or that the real one lacks, and can choose the wrong order."], "caution": "Some of these results are doubtful; see the notes after them.", "values": {"sites": {"U": {"Vzz_1e21_V_per_m2": null}, "V": {"Vzz_1e21_V_per_m2": 4.62, "asymmetry": 0.89, "Vzz_axis": "at 89° to its shortest bond (to S)", "isotope": "51V", "quadrupole_coupling_size_MHz": 5.81, "highest_NQR_line_MHz": 1.14}, "S1": {"Vzz_1e21_V_per_m2": 1.72, "asymmetry": 0.41, "isotope": "33S", "quadrupole_coupling_size_MHz": 2.88, "highest_NQR_line_MHz": 1.48}, "S2": {"Vzz_1e21_V_per_m2": -3.33, "asymmetry": 0.41, "isotope": "33S", "quadrupole_coupling_size_MHz": 5.59, "highest_NQR_line_MHz": 2.87}, "S3": {"Vzz_1e21_V_per_m2": -2.56, "asymmetry": 0.59, "isotope": "33S", "quadrupole_coupling_size_MHz": 4.29, "highest_NQR_line_MHz": 2.27}}}, "structure": {"cell": {"a": 6.067, "b": 6.977, "c": 10.497, "beta": 123.98}, "sites": [["U", "4e", 0.306, 0.1197, 0.7565], ["V", "2a", 0, 0, 0], ["S", "4e", 0.1178, 0.0359, 0.2548], ["S", "4e", 0.2124, 0.6931, 0.0608], ["S", "4e", 0.3906, 0.1743, 0.0594]], "relaxed_in": "r²SCAN", "starting_structure": "a calculated one from the Alexandria database"}, "ground_state": {"method": "r²SCAN", "program": "dft", "energy_above_hull_meV_per_atom": 48, "magnetic_order": "ferromagnetic"}, "notes_on_the_results": {"notes": ["In 10²¹ V/m², Vzz comes out as +15.7 (asymmetry 0.97) at U. That isn't given as a value, since the f shell may be partly filled, and this calculation can't be relied on for which of its orbitals are filled.", "By Löwdin's projections, V's d orbitals hold 3.67 electrons, and dxy + dx²−y² − (dxz + dyz)/2 − dz² is +0.26, with z along the axis of Vzz. These counts move charge from anions to cations, so they compare only between sites with like neighbours, and to about 0.03 electron. A positive imbalance makes Vzz more positive, but uneven p orbitals, which aren't counted, often outweigh it.", "At S1, S2 and S3, a coarser mesh of k-points may change the gradient by up to a quarter, or by 0.04 × 10²¹ V/m² where it is small.", "Where the asymmetry is near 1, Vzz's sign and axis say little.", "The remaining notes are on the crystal's structure and ground state.", "Spin–orbit coupling takes the ground state's density of states at the Fermi level from 0.48 to 0.61 per eV per atom."]}, "run_times": {"this_property": ["r²SCAN single point with electric field gradients (18 atoms, 560 k-points, spin-polarised): 14 min on 32 vCPUs (Intel Xeon).", "r²SCAN single point with electric field gradients (18 atoms, 240 k-points, spin-polarised): 9.8 min on 16 vCPUs (Intel Xeon).", "r²SCAN single point (18 atoms, 240 k-points, spin-polarised): 6.5 min on 16 vCPUs (Intel Xeon).", "Together these used 12 vCPU-hours."]}}